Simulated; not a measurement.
{"formula": "Cs2PaMo3O12", "space_group": "R-3m", "property": "band gap", "method": {"name": "HSE06, without phonons or spin–orbit coupling", "program": "dft", "known_error": "In our tests HSE06 and r²SCAN disagreed on which magnets are half-metals, as on Co₂MnSi and Co₂FeSi, and we have no test of one spin's gap against measurement."}, "notes": ["HSE06 exaggerates a metal's splitting of the spins, and can make a half-metal of one that really has no such gap, or no moments.", "The calculation keeps the crystal's symmetry, so it could miss a gap that needs orbitals or charges to order, or atoms to pair.", "Spin–orbit coupling, which is left out, can open a gap in a partly filled 4d or 5d shell.", "An atomic sphere holds only a third to three quarters of a 4d or 5d ion's spin.", "The remaining notes are on the crystal's structure and ground state.", "Few compounds of Pa have been made, so a missing competing phase is likelier than usual.", "Without a U, r²SCAN can turn an insulating oxide or halide with moments into a metal.", "r²SCAN can give a metal moments that are too large, or that the real one lacks, and can choose the wrong order."], "caution": "The crystal's structure or ground state is in some doubt; see the notes after the results.", "values": {"band_gap_eV": 0.0, "gap_of_one_spin_eV": 2.87, "sizes_of_the_largest_moments_within_atomic_spheres_μB": {"Mo": 0.18}}, "structure": {"cell": {"a": 7.343, "c": 18.945}, "sites": [["Cs", "6c", 0, 0, 0.3824], ["Pa", "3a", 0, 0, 0], ["Mo", "9d", 0.5, 0, 0.5], ["O", "18h", 0.122, 0.878, 0.179], ["O", "18h", 0.1383, 0.8617, 0.933]], "relaxed_in": "r²SCAN", "starting_structure": "a calculated one from the Alexandria database"}, "ground_state": {"method": "r²SCAN", "program": "dft", "energy_above_hull_meV_per_atom": 58, "band_gap_eV": 0.0, "band_gap_with_spin_orbit_eV": 0.0, "magnetic_order": "ferromagnetic", "kind_of_order_is_decided_in_this_method": false}, "notes_on_the_results": {"notes": ["It is a half-metal in HSE06: the minority spin has a gap of 2.87 eV, with the Fermi level about 2.5 eV above the gap's lower edge.", "In r²SCAN it isn't a half-metal.", "The remaining notes are on the crystal's structure and ground state.", "The magnetic order is undecided, since a rougher run with opposed spins, which are slight within the atomic spheres, ended near or below parallel spins and wasn't followed up.", "The ground state's Fermi level lies about 0.3 eV above a gap of about 1.6 eV, with 1 electron between them for every 18 atoms."]}, "run_times": {"this_property": ["HSE06 single point with band energies (18 atoms, 4×4×4 k-mesh, bands at 3 k-points, spin-polarised): 5.5 min on 16 vCPUs (Intel Xeon).", "HSE06 single point with band energies (18 atoms, 4×4×4 k-mesh, bands at 3 k-points, spin-polarised): 3.9 min on 32 vCPUs (Intel Xeon).", "PBEsol+U single point, 3 runs (18 atoms, 2×2×2 k-mesh, spin-polarised): 13 to 77 s each on 4 vCPUs (Intel Xeon), summing to 1.7 min.", "PBEsol+U search for the lowest filling of the orbitals (18 atoms, 2×2×2 k-mesh, spin-polarised, light settings): 90 s on 4 vCPUs (Intel Xeon).", "Together these used 3.8 vCPU-hours."]}}